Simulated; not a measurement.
{"formula": "MgRu2Al10", "space_group": "Cmcm", "property": "Mössbauer parameters", "of": {"nucleus": "99Ru"}, "method": {"name": "r²SCAN", "program": "dft", "known_error": "In our tests its isomer shifts missed 11 measured ones by 0.06 mm/s on average, of a range of 1.9."}, "notes": ["The parameters are for atoms at rest. Velocities are for the γ ray of 89.4 keV. The coupling is eQVzz, for the excited level's tabulated quadrupole moment Q of +231 mb (Stone, IAEA, INDC(NDS)-0833, 2021).", "The isomer shift is against Ru metal, from the density at the nucleus by a straight line that is fitted to the measured shifts of 11 sites. Four of those are complex ions, which we calculated in salts of our own choice. We haven't compared this nucleus's calculated couplings with measured ones."], "structure": {"cell": {"a": 9.063, "b": 10.144, "c": 8.979}, "sites": [["Mg", "4c", 0, 0.1344, 0.25], ["Ru", "8d", 0.25, 0.25, 0], ["Al", "8e", 0.2295, 0, 0], ["Al", "8f", 0, 0.1465, 0.5974], ["Al", "8f", 0, 0.3737, 0.0398], ["Al", "8g", 0.1516, 0.6295, 0.25], ["Al", "8g", 0.2167, 0.3627, 0.25]], "relaxed_in": "r²SCAN", "starting_structure": "a guess, made by putting other elements into a known structure and scaling its cell"}, "values": {"sites": {"Ru": {"isomer_shift_mm_per_s": -0.31, "quadrupole_coupling_mm_per_s": 0.16, "Vzz_1e21_V_per_m2": 2.09, "asymmetry": 0.65, "Vzz_axis": "towards a neighbouring Al"}}}, "ground_state": {"method": "r²SCAN", "program": "dft", "energy_above_hull_meV_per_atom": 9, "magnetic_order": "none"}, "notes_on_the_results": {"notes": ["By Löwdin's projections, Ru's d orbitals hold 7.74 electrons, and dxy + dx²−y² − (dxz + dyz)/2 − dz² is +0.01, with z along the axis of Vzz. These counts move charge from anions to cations, so they compare only between sites with like neighbours, and to about 0.03 electron. A positive imbalance makes Vzz more positive, but uneven p orbitals, which aren't counted, often outweigh it."]}, "run_times": {"this_property": ["r²SCAN single point with electric field gradients, 2 runs (26 atoms): 12 s (256 k-points) and 12 s (128 k-points) on 16 vCPUs (AMD EPYC).", "r²SCAN single point (26 atoms, 240 k-points): 13 s on 16 vCPUs (AMD EPYC).", "Together these used 9.9 vCPU-minutes."]}}